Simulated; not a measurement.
{"formula": "Mg3NiGa3Ge2", "space_group": "P-62m", "property": "orbital make-up of the electronic states", "method": {"name": "r²SCAN, with Löwdin's projections of the states", "program": "our DFT code", "known_error": "In our tests on 61 crystals, our DFT code and VASP agreed within 0.05 eV on a centre and 1 point on a share nine times in ten, but another choice of orbitals often changes a share by 10 to 60% of itself, and typically moves a centre by 0.1 eV, or by 0.3 for an early metal's d and 0.7 for a metal's p."}, "notes": ["Our DFT code projects the states on free atoms' orbitals, made orthogonal by Löwdin's method, and our own script averages over energy, so counts and shares are approximate.", "A shell's centre is the mean energy of the middle 80% of its filled states, over all its element's atoms, and its marks are the means around their 10% and 90% points. Its count includes its share of the bonds, so a formally empty shell has one too.", "Energies are from the Fermi level, and states are counted down to −12 eV, or −17 for Ga 4s, Ga 4p, Ge 4s and Ge 4p. A shell may have gaps between its marks, so its centre is a mean and needn't be a level. Weight in a distant band can pull a mark far out, and the centre too.", "Densities of states are of both spins, and are converged to about 5%, except beside narrow peaks and in dips. Those at the Fermi level are averaged over about 0.1 eV, so beside a steep edge they take in its tail.", "The rest of the states lies in shells that aren't named, such as most elements' outer s, or in no orbital, as between the atoms. Most metals' empty p shells aren't projected on, so their neighbours' counts and shares take in part of that weight."], "structure": {"cell": {"a": 6.72, "c": 3.879}, "sites": [["Mg", "3f", 0.3915, 0, 0], ["Ni", "1a", 0, 0, 0], ["Ga", "3g", 0.7626, 0, 0.5], ["Ge", "2d", "1/3", "2/3", 0.5]], "relaxed_in": "r²SCAN", "starting_structure": "a calculated one from the Alexandria database"}, "values": {"filled_shells": {"Ni 3d": {"electrons_per_atom": 8.9, "centre_eV": -2.2, "lower_mark_eV": -3.3, "upper_mark_eV": -1.5}, "Ga 4s": {"electrons_per_atom": 1.2, "centre_eV": -6.72, "lower_mark_eV": -10.6, "upper_mark_eV": -1.9}, "Ga 4p": {"electrons_per_atom": 2.5, "centre_eV": -4.05, "lower_mark_eV": -9.3, "upper_mark_eV": -0.9}, "Ge 4s": {"electrons_per_atom": 1.5, "centre_eV": -8.7, "lower_mark_eV": -11.1, "upper_mark_eV": -3.4}, "Ge 4p": {"electrons_per_atom": 3.6, "centre_eV": -3.13, "lower_mark_eV": -7.0, "upper_mark_eV": -0.7}}, "states_at_the_fermi_level_per_eV_per_atom": 0.16, "mean_states_per_eV_per_atom_in_ranges_from_the_fermi_level": {"−1.5 to 0 eV": 0.36, "−0.3 to 0 eV": 0.19, "0 to 0.3 eV": 0.17, "0 to 1.5 eV": 0.27}, "shares_at_the_fermi_level_percent": {"Ge 4p": 47, "Ga 4p": 29, "Ga 4s": 6, "Ni 3d": 6, "Ge 4s": 1, "the rest": 11}, "states_at_the_fermi_level_per_eV_per_atom_of_its_element": {"Ni 3d": 0.081, "Ga 4s": 0.028, "Ga 4p": 0.14, "Ge 4s": 0.008, "Ge 4p": 0.33}}, "ground_state": {"method": "r²SCAN", "program": "our DFT code", "energy_above_hull_meV_per_atom": 73, "magnetic_order": "none"}, "notes_on_the_results": {"notes": ["Within 1.5 eV of the Fermi level the density of states, per eV and atom and averaged over about 0.1 eV, is highest (0.55) at the lower end of that range. Within 1.5 eV of the Fermi level it is lowest (0.15) at +0.05 eV."]}, "run_times": {"this_property": ["Our DFT code, r²SCAN single point with density of states (9 atoms, 324 k-points, 2,057-point k-mesh for the density of states): 55 s on 4 vCPUs (AMD EPYC)."]}}